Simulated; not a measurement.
{"formula": "CsTl2NbS4", "space_group": "I-42m", "property": "electric field gradients and quadrupole couplings", "method": {"name": "r²SCAN+rVV10", "program": "dft", "known_error": "In our tests on 74 crystals, 83 quadrupole couplings of various elements lay typically 10% from the measured ones, and within 25% four times in five, though small ones can be far off."}, "notes": ["The gradients are for atoms at rest. Vzz is the tensor's principal value of largest size. A coupling is the size of eQVzz/h, for the isotope's tabulated quadrupole moment Q (Stone, IAEA, INDC(NDS)-0833, 2021).", "Spin–orbit coupling is left out, which can move the gradients at and beside Tl. In our tests it moved some heavy elements' by next to nothing, and Bi's in Bi₂Se₃ by over half.", "We haven't compared a gradient at Tl with measurement, so the known error doesn't cover it.", "The remaining notes are on the crystal's structure and ground state.", "The gap in r²SCAN+rVV10 is typically 20 to 30% too narrow, by our tests.", "With spin–orbit coupling a gap in r²SCAN+rVV10 is usually too narrow, so it needn't be nearer the real one than the gap without."], "caution": "Some of these results are doubtful; see the notes after them.", "structure": {"cell": {"a": 7.675, "c": 8.291}, "sites": [["Cs", "2a", 0, 0, 0], ["Tl", "4c", 0, 0.5, 0], ["Nb", "2b", 0, 0, 0.5], ["S", "8i", 0.1759, 0.1759, 0.3485]], "relaxed_in": "r²SCAN+rVV10", "starting_structure": "a calculated one from the Open Quantum Materials Database"}, "values": {"sites": {"Cs": {"Vzz_1e21_V_per_m2": -9.39, "asymmetry": 0.0, "isotope": "133Cs", "quadrupole_coupling_size_MHz": 0.778, "highest_NQR_line_MHz": 0.167}, "Tl": {"Vzz_1e21_V_per_m2": -15.8, "asymmetry": 0.07}, "Nb": {"Vzz_1e21_V_per_m2": 3.73, "asymmetry": 0.0, "Vzz_axis": "along c", "isotope": "93Nb", "quadrupole_coupling_size_MHz": 28.9, "highest_NQR_line_MHz": 4.81}, "S": {"Vzz_1e21_V_per_m2": -2.41, "asymmetry": 0.91, "isotope": "33S", "quadrupole_coupling_size_MHz": 4.04, "highest_NQR_line_MHz": 2.28}}}, "ground_state": {"method": "r²SCAN+rVV10", "program": "dft", "energy_above_hull_meV_per_atom": 19, "magnetic_order": "none"}, "notes_on_the_results": {"notes": ["By Löwdin's projections, Nb's d orbitals hold 3.81 electrons, and dxy + dx²−y² − (dxz + dyz)/2 − dz² is +0.06, with z along the axis of Vzz. These counts move charge from anions to cations, so they compare only between sites with like neighbours, and to about 0.03 electron. A positive imbalance makes Vzz more positive, but uneven p orbitals, which aren't counted, often outweigh it.", "Where the asymmetry is near 1, Vzz's sign and axis say little."]}, "run_times": {"this_property": ["r²SCAN+rVV10 single point with electric field gradients (8 atoms, 192 k-points): 18 s on 4 vCPUs (Intel Xeon).", "r²SCAN+rVV10 single point (8 atoms, 192 k-points): 24 s on 4 vCPUs (Intel Xeon).", "Together these used 2.8 vCPU-minutes."]}}